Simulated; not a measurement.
{"formula": "Bi2S3", "space_group": "Pnma", "property": "the elastic constants, and the bulk, shear and Young's moduli", "method": {"name": "small strains, starting from the crystal as relaxed in PBEsol", "program": "our DFT code", "run_in": "PBEsol", "as_run": ["Our DFT code strained the relaxed crystal, in PBEsol."], "by_quantity": ["bulk modulus: PBEsol, Hill's mean"], "in_general": "The cell is strained slightly along each independent direction, its atoms are relaxed, and the elastic constants are read from the stresses, in the ground state's own method and magnetic order. The moduli are Hill's means for a dense polycrystal at 0 K. They say how a perfect crystal gives at first, and nothing of when it yields or breaks. Our DFT code, VASP or ABINIT gives the forces and stresses, and our own scripts fit the constants to them. Outside our DFT code they also relax the atoms, and they correct VASP's stress for its cutoff."}, "notes": ["Our DFT code strained the relaxed crystal, in PBEsol."], "values": {"bulk_modulus_in_GPa": 38, "shear_modulus_in_GPa": 21, "Young's_modulus_in_GPa": 53}, "structure": {"cell": {"a": 11.179, "b": 3.965, "c": 10.945}, "sites": [["Bi", "4c", 0.0085, 0.25, 0.1754], ["Bi", "4c", 0.3347, 0.25, 0.9695], ["S", "4c", 0.0493, 0.25, 0.6295], ["S", "4c", 0.2174, 0.25, 0.3059], ["S", "4c", 0.377, 0.25, 0.5566]], "relaxed_in": "PBEsol", "starting_structure": "a measured one from the Crystallography Open Database"}, "notes_on_the_results": {"notes": ["Elastic constants in GPa (atoms relaxed under strains of about 1%, x along a and y in the plane of a and b): C₁₁ = 46.7, C₁₂ = 24.7, C₁₃ = 20.4, C₂₂ = 92.8, C₂₃ = 30.1, C₃₃ = 70.7, C₄₄ = 33.9, C₅₅ = 23.8, C₆₆ = 10.6.", "A polycrystal, by Hill's mean: bulk modulus 38.0 GPa, shear modulus 20.9 GPa, Young's modulus 52.9 GPa, Poisson's ratio 0.27."]}, "run_times": {"this_calculation": ["Our DFT code, PBEsol relaxation in a fixed cell for the elastic constants, 7 runs (20 atoms, 40 k-points): from 8 s (3 steps) to 45 s (7 steps) on 16 vCPUs, summing to 3.6 min."]}}